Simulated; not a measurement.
{"formula": "BaHf(AsO4)2", "space_group": "C2/m", "property": "effective masses", "method": {"name": "r²SCAN without spin–orbit coupling or phonons, as the bare bands' conductivity masses, averaged over each edge's carriers at 300 K", "program": "The DFT code and BoltzTraP2 26.3.1"}, "notes": ["A carrier's mass is the harmonic mean over directions.", "The distance to the next band is the least at one k-point, among the states within 0.1 eV of the edge.", "Coordinates of k are in the reciprocal axes of the conventional cell.", "The remaining notes are on the crystal's structure and ground state.", "The gap in r²SCAN is typically 20 to 30% too narrow, by our tests."], "caution": "Some of these results are doubtful; see the notes after them.", "values": {"electron_mass_mₑ": 0.72, "electron_masses_by_direction_mₑ": {"along b": 0.5, "along a": 0.72, "normal to the ab plane": 1.4}, "electron_density_of_states_mass_mₑ": 0.88, "effective_density_of_conduction_states_at_300_K_per_cm3": 2.1e+19, "conduction_bottom_at": "Γ", "distance_to_the_next_conduction_band_eV": 0.79, "hole_mass_mₑ": 3.6, "hole_masses_by_direction_mₑ": {"along b": 2.1, "at 30° from c": 3.1, "at 30° from the normal to the bc plane": 30}, "hole_density_of_states_mass_mₑ": 6.2, "effective_density_of_valence_states_at_300_K_per_cm3": 3.9e+20, "valence_top_at": "zone-boundary point k = (1, 0, 0)", "distance_to_the_next_valence_band_eV": 0.03}, "structure": {"cell": {"a": 8.612, "b": 5.567, "c": 7.973, "beta": 93.6}, "sites": [["Ba", "2a", 0, 0, 0], ["Hf", "2c", 0, 0, 0.5], ["As", "4i", 0.3687, 0, 0.7163], ["O", "4i", 0.2326, 0, 0.5565], ["O", "4i", 0.3074, 0, 0.9092], ["O", "8j", 0.0195, 0.252, 0.3084]], "relaxed_in": "r²SCAN", "starting_structure": "a calculated one, made by putting other elements into a structure from the Materials Project or the Crystallography Open Database and relaxing it with the learned potential PET-OMat"}, "ground_state": {"method": "r²SCAN", "program": "dft", "energy_above_hull_meV_per_atom": 0, "magnetic_order": "none"}, "notes_on_the_results": {"on_the_method": {"known_error": "We have no test on bands as narrow as its holes', whose masses depend strongly on the functional, and whose real carriers often hop as small polarons, while in our tests the electrons' masses of 12 semiconductors were 8% off HSE06's."}}, "run_times": {"this_property": ["r²SCAN single point with band energies (12 atoms, 48 k-points, bands at 82 k-points): 18 s on 4 vCPUs (Intel Xeon).", "r²SCAN single point with band energies, 4 runs (12 atoms, 48 k-points): from 20 s to 22 s (both of those: bands at 320 k-points) on 16 vCPUs (AMD EPYC), summing to 85 s.", "BoltzTraP2, band interpolation and Boltzmann transport (12 atoms, 5 bands, 590 irreducible k-points): 7 s on 4 vCPUs (Intel Xeon).", "Together these used 24 vCPU-minutes."]}}